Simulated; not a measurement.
{"material": "amorphous Al₂O₃ on InAs", "family": "amorphous insulators on silicon, germanium and other cubic channels", "design": {"channel": "InAs", "host": "Al", "guest": null, "share": 0.1, "nitrogen": 0}, "what": "one periodic stack of amorphous Al₂O₃ and InAs(001), with two interfaces", "formula": "Al74In48As40O123", "method": "A stack is periodic, with two abrupt interfaces on InAs(001), and has no native oxide, interlayer, hydrogen or fixed charge. Both of the channel's faces end in In. The insulator has just enough extra anions to take the electrons of the faces' cut bonds. The insulator was melted and quenched between the faces by the learned potential PET-MAD, with every mass set to 25 u, under restraints that keep the channel whole, its back bonds free of anions, the anions apart and the film unpolarised. Then r²SCAN relaxed it for up to about eight steps at one k-point, with the channel's inner planes held, and lined up the two sides by the potentials at their atoms. The insulator's edges are medians over 6 cells of the glass alone, which PET-MAD quenched and r²SCAN relaxed. They are from PBE0 with 1/ε∞ of exact exchange, in one snapshot of PET-MAD's zero-point and 300 K vibrations. The channel's edges are HSE06's at r²SCAN's lattice, with the valence edge raised as spin–orbit coupling raises r²SCAN's. The code is our DFT code, but for the channel's lattice and spin–orbit shift and the glass's ε∞, which are VASP's.", "check_against_measurements": {"summary": "This method failed its check, against internal photoemission from one group on 12 channels and photoemission from seven groups on silicon. Between channels, a change in the insulator's conduction edge over the channel's valence edge was 0.68 eV off (root mean square), where 0.5 was allowed and predicting no change gives 0.70. A change of insulator was 0.69 eV off for electrons, against 0.64, and 0.87 for holes, against 0.92. Without silica, both were about twice as far off as predicting no change. Against internal photoemission, the conduction edges of insulators other than silica lay 0.5 eV too low on silicon, on average, and 0.5 eV too high on germanium. Barriers for holes were 0.7 eV too high on average, and Al₂O₃'s and HfO₂'s on silicon 0.9 to 2.3 eV too high. Nine of the alloy channels weren't compared, SiGe among them. The channel's gap, which the barrier for electrons subtracts, is unchecked, as are the density, the permittivity and the bonds.", "properties": {}}, "caveats": ["The potential feels no long-range field, and it sets where the ions near the interface end up, and so the interface's dipole. Melting eight pairs again in r²SCAN moved their mean barriers by up to 0.7 eV, and the standard errors leave that out.", "A stack has a gap if r²SCAN gives it over 0.3 eV at its one k-point. The others are averaged in, and the mean is unsound if they are the majority.", "By our own rule, a cell is partly crystallised if its cations' strongest Bragg peak is over half a perfect crystal's. Glassy ones have 0.15 to 0.4 of it, and some lie between.", "The hybrid's gaps of these glasses can miss those of real films by about 2 eV either way. Silica's is 9.9 eV against a measured 8.9 (Afanas'ev and Stesmans, 2000)."], "against_photoemission": "In this design's mean, the insulator's conduction edge over the channel's valence edge is 0.14 eV above one group's measured value, and the barrier for holes is 1.06 eV above what follows from that group's gap of the insulator.", "this_stack": {"electron_barrier_ev": 3.647, "hole_barrier_ev": 3.366, "r2scan_gap_at_one_k_point_ev": 1.042}, "mean_of_all_stacks": {"electron_barrier_ev": 3.353, "hole_barrier_ev": 3.661, "percent_with_a_gap": 100.0}, "partly_crystallised": false, "strongest_bragg_peak_of_the_cations": 0.176, "mean_atom_of_the_channel_faces": {"bonds_to_insulator_anions": 2.438, "bonds_to_insulator_cations": 0.625, "bonds_along_the_face": 0.0, "share_with_under_four_bonds": 0.0}, "largest_force_left_ev_angstrom": 0.1, "quench_ps": 13.8, "structure_from_learned_potential": {"lattice_angstrom": [[12.219, 0.0, 0.0], [0.0, 12.219, 0.0], [0.0, 0.0, 32.909]], "sites_fractional": [["In", 0.0087, 0.0553, 0.464], ["In", 0.2738, 0.2732, 0.4657], ["In", 0.9396, 0.4582, 0.4756], ["In", 0.2789, 0.8149, 0.4663], ["In", 0.5045, 0.03, 0.4654], ["In", 0.7416, 0.2596, 0.4461], ["In", 0.5184, 0.5179, 0.4712], ["In", 0.7417, 0.7351, 0.4534], ["As", 0.1191, 0.3888, 0.4273], ["As", 0.3782, 0.1389, 0.4153], ["As", 0.1248, 0.8984, 0.419], ["As", 0.3801, 0.6463, 0.4279], ["As", 0.6203, 0.4029, 0.412], ["As", 0.878, 0.1318, 0.4102], ["As", 0.6212, 0.8858, 0.4203], ["As", 0.8891, 0.6169, 0.4176], ["In", 0.0142, 0.264, 0.3714], ["In", 0.256, 0.007, 0.3711], ["In", 0.013, 0.7575, 0.3729], ["In", 0.2511, 0.5119, 0.3773], ["In", 0.5057, 0.2584, 0.3707], ["In", 0.7491, 0.9976, 0.3698], ["In", 0.4999, 0.753, 0.3727], ["In", 0.7591, 0.5083, 0.3684], ["As", 0.125, 0.125, 0.3249], ["As", 0.375, 0.375, 0.3249], ["As", 0.125, 0.625, 0.3249], ["As", 0.375, 0.875, 0.3249], ["As", 0.625, 0.125, 0.3249], ["As", 0.875, 0.375, 0.3249], ["As", 0.625, 0.625, 0.3249], ["As", 0.875, 0.875, 0.3249], ["In", 0.0, 0.0, 0.2785], ["In", 0.25, 0.25, 0.2785], ["In", 0.0, 0.5, 0.2785], ["In", 0.25, 0.75, 0.2785], ["In", 0.5, 0.0, 0.2785], ["In", 0.75, 0.25, 0.2785], ["In", 0.5, 0.5, 0.2785], ["In", 0.75, 0.75, 0.2785], ["As", 0.125, 0.375, 0.2321], ["As", 0.375, 0.125, 0.2321], ["As", 0.125, 0.875, 0.2321], ["As", 0.375, 0.625, 0.2321], ["As", 0.625, 0.375, 0.2321], ["As", 0.875, 0.125, 0.2321], ["As", 0.625, 0.875, 0.2321], ["As", 0.875, 0.625, 0.2321], ["In", 0.0, 0.25, 0.1856], ["In", 0.25, 0.0, 0.1856], ["In", 0.0, 0.75, 0.1856], ["In", 0.25, 0.5, 0.1856], ["In", 0.5, 0.25, 0.1856], ["In", 0.75, 0.0, 0.1856], ["In", 0.5, 0.75, 0.1856], ["In", 0.75, 0.5, 0.1856], ["As", 0.125, 0.125, 0.1392], ["As", 0.375, 0.375, 0.1392], ["As", 0.125, 0.625, 0.1392], ["As", 0.375, 0.875, 0.1392], ["As", 0.625, 0.125, 0.1392], ["As", 0.875, 0.375, 0.1392], ["As", 0.625, 0.625, 0.1392], ["As", 0.875, 0.875, 0.1392], ["In", 0.9941, 0.0076, 0.0898], ["In", 0.2536, 0.2434, 0.0929], ["In", 0.9954, 0.506, 0.0949], ["In", 0.2435, 0.7532, 0.0946], ["In", 0.5025, 0.9996, 0.0935], ["In", 0.745, 0.2554, 0.094], ["In", 0.4987, 0.5001, 0.095], ["In", 0.743, 0.7571, 0.0923], ["As", 0.137, 0.3908, 0.0529], ["As", 0.3812, 0.1203, 0.0451], ["As", 0.1193, 0.8683, 0.0455], ["As", 0.3765, 0.6317, 0.0511], ["As", 0.6106, 0.3686, 0.0475], ["As", 0.8623, 0.1388, 0.0453], ["As", 0.6316, 0.8941, 0.0435], ["As", 0.8499, 0.6047, 0.0476], ["In", 0.007, 0.2668, 0.0119], ["In", 0.2818, 0.9606, 0.0056], ["In", 0.9537, 0.7592, 0.0122], ["In", 0.2847, 0.4832, 0.0071], ["In", 0.4897, 0.257, 0.9948], ["In", 0.7434, 0.0357, 0.9879], ["In", 0.5098, 0.7496, 0.0082], ["In", 0.7067, 0.4991, 0.9958], ["Al", 0.0676, 0.9126, 0.6756], ["Al", 0.0261, 0.3102, 0.6023], ["O", 0.3424, 0.7285, 0.8256], ["Al", 0.6343, 0.72, 0.6836], ["Al", 0.721, 0.6226, 0.7672], ["Al", 0.3076, 0.559, 0.6962], ["Al", 0.3895, 0.4629, 0.9284], ["O", 0.8652, 0.8592, 0.7168], ["O", 0.3763, 0.952, 0.7374], ["Al", 0.6085, 0.0159, 0.6564], ["Al", 0.1087, 0.8588, 0.7777], ["O", 0.4116, 0.3818, 0.4774], ["O", 0.8246, 0.7332, 0.5116], ["O", 0.5085, 0.833, 0.5655], ["Al", 0.2392, 0.7727, 0.6464], ["Al", 0.1424, 0.3915, 0.739], ["O", 0.2466, 0.483, 0.9438], ["O", 0.5025, 0.7632, 0.7123], ["O", 0.2648, 0.0888, 0.8708], ["Al", 0.0226, 0.7299, 0.6061], ["O", 0.0293, 0.4488, 0.6085], ["O", 0.6049, 0.1386, 0.6843], ["Al", 0.8652, 0.23, 0.5372], ["O", 0.2218, 0.4891, 0.5607], ["Al", 0.7257, 0.8881, 0.7334], ["Al", 0.3819, 0.8105, 0.9233], ["O", 0.0124, 0.8192, 0.8149], ["O", 0.9344, 0.0063, 0.8575], ["Al", 0.1647, 0.145, 0.9533], ["Al", 0.2892, 0.6384, 0.7876], ["O", 0.8871, 0.2984, 0.5851], ["O", 0.3714, 0.9989, 0.5853], ["O", 0.7994, 0.4801, 0.6173], ["O", 0.219, 0.8334, 0.5291], ["O", 0.5246, 0.7842, 0.9137], ["Al", 0.1205, 0.6537, 0.7233], ["O", 0.7314, 0.2444, 0.7433], ["Al", 0.3641, 0.3929, 0.6405], ["Al", 0.4286, 0.36, 0.5307], ["Al", 0.8359, 0.8486, 0.9481], ["O", 0.7794, 0.3725, 0.9564], ["O", 0.1921, 0.9132, 0.6488], ["Al", 0.7435, 0.135, 0.777], ["O", 0.9872, 0.0326, 0.687], ["O", 0.5879, 0.7059, 0.6328], ["Al", 0.9354, 0.9764, 0.7343], ["Al", 0.6099, 0.9019, 0.8991], ["Al", 0.3305, 0.9772, 0.6389], ["O", 0.8682, 0.7092, 0.9527], ["Al", 0.8841, 0.8494, 0.5334], ["Al", 0.5372, 0.5527, 0.5815], ["O", 0.1479, 0.1501, 0.4808], ["O", 0.5962, 0.6251, 0.9736], ["O", 0.0301, 0.5777, 0.821], ["O", 0.2911, 0.1132, 0.6617], ["O", 0.4125, 0.6347, 0.5863], ["Al", 0.8441, 0.645, 0.905], ["O", 0.0979, 0.412, 0.8801], ["Al", 0.8192, 0.3018, 0.8378], ["Al", 0.5167, 0.9694, 0.5702], ["Al", 0.2426, 0.3503, 0.5715], ["O", 0.2342, 0.3233, 0.6298], ["O", 0.075, 0.0847, 0.9169], ["O", 0.4624, 0.0046, 0.6671], ["O", 0.9708, 0.138, 0.5263], ["O", 0.62, 0.1197, 0.8059], ["O", 0.7801, 0.9213, 0.5526], ["O", 0.7057, 0.6293, 0.8989], ["Al", 0.5814, 0.6486, 0.9202], ["O", 0.4571, 0.1742, 0.865], ["O", 0.305, 0.5318, 0.6428], ["O", 0.5648, 0.3923, 0.7366], ["O", 0.1306, 0.8749, 0.8794], ["O", 0.7786, 0.6935, 0.664], ["O", 0.1175, 0.2702, 0.5642], ["O", 0.7089, 0.9087, 0.9378], ["Al", 0.8988, 0.7379, 0.6902], ["O", 0.3953, 0.3831, 0.8854], ["Al", 0.5794, 0.9774, 0.8094], ["O", 0.4009, 0.4323, 0.6959], ["Al", 0.1136, 0.1556, 0.5323], ["Al", 0.9671, 0.0923, 0.8162], ["O", 0.9808, 0.6481, 0.7175], ["O", 0.7747, 0.4838, 0.7568], ["O", 0.533, 0.2683, 0.5491], ["O", 0.5435, 0.0462, 0.5279], ["O", 0.6442, 0.2284, 0.8865], ["O", 0.8505, 0.2948, 0.8907], ["O", 0.6448, 0.9039, 0.6868], ["O", 0.8464, 0.175, 0.8121], ["O", 0.3016, 0.2749, 0.5294], ["Al", 0.4067, 0.0326, 0.8692], ["O", 0.0123, 0.0075, 0.7771], ["O", 0.4571, 0.5783, 0.904], ["O", 0.3915, 0.3762, 0.586], ["O", 0.2587, 0.1167, 0.784], ["O", 0.43, 0.4193, 0.9774], ["O", 0.266, 0.2829, 0.8468], ["O", 0.5874, 0.614, 0.7856], ["O", 0.9148, 0.5191, 0.9007], ["Al", 0.1858, 0.2153, 0.6591], ["Al", 0.9834, 0.8674, 0.8678], ["O", 0.0189, 0.3608, 0.9555], ["O", 0.8958, 0.4159, 0.8247], ["O", 0.2303, 0.6947, 0.6901], ["Al", 0.1891, 0.9929, 0.9016], ["O", 0.4049, 0.215, 0.7265], ["O", 0.623, 0.0171, 0.6041], ["O", 0.5418, 0.4598, 0.6255], ["Al", 0.7611, 0.6239, 0.6176], ["O", 0.9399, 0.9069, 0.92], ["O", 0.0497, 0.2029, 0.6392], ["O", 0.679, 0.6089, 0.5721], ["O", 0.0027, 0.8267, 0.5679], ["O", 0.0826, 0.8714, 0.7259], ["O", 0.0149, 0.4155, 0.7565], ["Al", 0.9974, 0.4776, 0.8556], ["O", 0.3782, 0.8333, 0.9759], ["O", 0.3654, 0.9492, 0.4934], ["Al", 0.1454, 0.3847, 0.9268], ["Al", 0.2718, 0.2144, 0.7459], ["Al", 0.9496, 0.6934, 0.8208], ["O", 0.8362, 0.2339, 0.6653], ["O", 0.1256, 0.1533, 0.0025], ["O", 0.2924, 0.717, 0.8978], ["O", 0.0649, 0.1818, 0.8304], ["O", 0.3695, 0.8233, 0.6354], ["Al", 0.4995, 0.9043, 0.7186], ["Al", 0.708, 0.2388, 0.6903], ["Al", 0.34, 0.2469, 0.8941], ["O", 0.8535, 0.0503, 0.6186], ["O", 0.9064, 0.6465, 0.5989], ["Al", 0.5361, 0.3122, 0.6022], ["Al", 0.2002, 0.1678, 0.8308], ["Al", 0.0931, 0.8993, 0.5368], ["O", 0.3352, 0.9106, 0.8877], ["O", 0.7955, 0.0199, 0.7508], ["Al", 0.6865, 0.3734, 0.7634], ["O", 0.5883, 0.5832, 0.7011], ["O", 0.691, 0.3747, 0.6758], ["Al", 0.914, 0.4973, 0.7781], ["O", 0.4353, 0.9871, 0.8194], ["O", 0.8757, 0.5185, 0.5326], ["O", 0.1696, 0.7074, 0.7709], ["O", 0.8354, 0.1196, 0.9374], ["Al", 0.5695, 0.4505, 0.6824], ["Al", 0.7763, 0.3383, 0.6272], ["O", 0.6193, 0.1719, 0.4734], ["O", 0.1702, 0.6954, 0.6077], ["Al", 0.7599, 0.0356, 0.5805], ["O", 0.4557, 0.2689, 0.646], ["O", 0.2249, 0.9032, 0.807], ["O", 0.279, 0.3536, 0.7672], ["O", 0.8464, 0.3182, 0.4942], ["O", 0.9857, 0.9154, 0.5016], ["O", 0.4278, 0.209, 0.9383], ["O", 0.6705, 0.6003, 0.4846], ["Al", 0.9166, 0.5029, 0.5853], ["Al", 0.9372, 0.0498, 0.9094], ["Al", 0.5122, 0.6432, 0.7424], ["O", 0.1843, 0.5182, 0.7211], ["Al", 0.6148, 0.1704, 0.5262], ["O", 0.5984, 0.9261, 0.7605], ["Al", 0.5449, 0.1535, 0.9148], ["O", 0.9994, 0.7965, 0.6537], ["Al", 0.4311, 0.3529, 0.7468], ["Al", 0.3639, 0.627, 0.8648], ["O", 0.7477, 0.1491, 0.5453], ["Al", 0.2714, 0.5847, 0.5935], ["O", 0.5166, 0.0122, 0.907], ["Al", 0.7584, 0.6099, 0.5268], ["O", 0.8582, 0.8958, 0.9979], ["O", 0.7077, 0.7394, 0.735], ["Al", 0.7472, 0.2378, 0.9264], ["O", 0.6362, 0.1704, 0.961], ["Al", 0.4415, 0.1558, 0.6783], ["Al", 0.5692, 0.2424, 0.8336], ["O", 0.6855, 0.3282, 0.8161], ["Al", 0.9266, 0.1282, 0.6513], ["O", 0.6668, 0.2637, 0.6101], ["O", 0.1643, 0.0242, 0.5498], ["Al", 0.3268, 0.9851, 0.7834], ["O", 0.3734, 0.6015, 0.7462], ["O", 0.6424, 0.9113, 0.8489], ["O", 0.1698, 0.2604, 0.7117], ["O", 0.2479, 0.0249, 0.9495], ["Al", 0.9002, 0.3933, 0.9263], ["Al", 0.4733, 0.7557, 0.6064], ["O", 0.3179, 0.5296, 0.8272], ["O", 0.9091, 0.7356, 0.8705], ["Al", 0.35, 0.386, 0.8294], ["O", 0.4653, 0.3282, 0.8038], ["Al", 0.2546, 0.8226, 0.8537], ["Al", 0.2974, 0.9583, 0.5405], ["O", 0.2215, 0.2611, 0.9295], ["O", 0.8478, 0.6382, 0.7919], ["O", 0.5146, 0.4847, 0.535]]}, "structure_after_r2scan": {"lattice_angstrom": [[12.219, 0.0, 0.0], [0.0, 12.219, 0.0], [0.0, 0.0, 32.909]], "sites_fractional": [["In", 0.0102, 0.0413, 0.4631], ["In", 0.276, 0.2651, 0.4657], ["In", 0.9421, 0.443, 0.4749], ["In", 0.2798, 0.8044, 0.4654], ["In", 0.5038, 0.0204, 0.465], ["In", 0.7405, 0.2507, 0.4458], ["In", 0.5206, 0.5133, 0.4746], ["In", 0.7458, 0.7238, 0.4542], ["As", 0.1201, 0.3815, 0.4272], ["As", 0.3808, 0.1335, 0.415], ["As", 0.1266, 0.8901, 0.4183], ["As", 0.3825, 0.639, 0.428], ["As", 0.6212, 0.3988, 0.4135], ["As", 0.878, 0.1238, 0.4101], ["As", 0.6241, 0.8762, 0.4215], ["As", 0.8934, 0.6082, 0.4174], ["In", 0.0111, 0.2598, 0.372], ["In", 0.2548, 0.0055, 0.3714], ["In", 0.0096, 0.7542, 0.373], ["In", 0.2501, 0.5089, 0.3779], ["In", 0.506, 0.2577, 0.3713], ["In", 0.7457, 0.9935, 0.3705], ["In", 0.499, 0.7505, 0.3732], ["In", 0.7572, 0.5059, 0.3691], ["As", 0.125, 0.125, 0.3249], ["As", 0.375, 0.375, 0.3249], ["As", 0.125, 0.625, 0.3249], ["As", 0.375, 0.875, 0.3249], ["As", 0.625, 0.125, 0.3249], ["As", 0.875, 0.375, 0.3249], ["As", 0.625, 0.625, 0.3249], ["As", 0.875, 0.875, 0.3249], ["In", 0.0, 0.0, 0.2785], ["In", 0.25, 0.25, 0.2785], ["In", 0.0, 0.5, 0.2785], ["In", 0.25, 0.75, 0.2785], ["In", 0.5, 0.0, 0.2785], ["In", 0.75, 0.25, 0.2785], ["In", 0.5, 0.5, 0.2785], ["In", 0.75, 0.75, 0.2785], ["As", 0.125, 0.375, 0.2321], ["As", 0.375, 0.125, 0.2321], ["As", 0.125, 0.875, 0.2321], ["As", 0.375, 0.625, 0.2321], ["As", 0.625, 0.375, 0.2321], ["As", 0.875, 0.125, 0.2321], ["As", 0.625, 0.875, 0.2321], ["As", 0.875, 0.625, 0.2321], ["In", 0.0, 0.25, 0.1856], ["In", 0.25, 0.0, 0.1856], ["In", 0.0, 0.75, 0.1856], ["In", 0.25, 0.5, 0.1856], ["In", 0.5, 0.25, 0.1856], ["In", 0.75, 0.0, 0.1856], ["In", 0.5, 0.75, 0.1856], ["In", 0.75, 0.5, 0.1856], ["As", 0.125, 0.125, 0.1392], ["As", 0.375, 0.375, 0.1392], ["As", 0.125, 0.625, 0.1392], ["As", 0.375, 0.875, 0.1392], ["As", 0.625, 0.125, 0.1392], ["As", 0.875, 0.375, 0.1392], ["As", 0.625, 0.625, 0.1392], ["As", 0.875, 0.875, 0.1392], ["In", 0.9962, 0.0048, 0.0889], ["In", 0.2537, 0.2425, 0.0921], ["In", 0.9963, 0.5046, 0.0942], ["In", 0.2446, 0.7512, 0.0936], ["In", 0.5031, 0.9986, 0.0925], ["In", 0.7479, 0.2517, 0.0928], ["In", 0.5013, 0.4969, 0.094], ["In", 0.7451, 0.7539, 0.0913], ["As", 0.1359, 0.3875, 0.0507], ["As", 0.3774, 0.1139, 0.0436], ["As", 0.1175, 0.8618, 0.0432], ["As", 0.3755, 0.6245, 0.0495], ["As", 0.6081, 0.3598, 0.0462], ["As", 0.8618, 0.131, 0.0432], ["As", 0.6304, 0.8885, 0.0419], ["As", 0.8467, 0.5967, 0.046], ["In", 0.0072, 0.2594, 0.0101], ["In", 0.2832, 0.9501, 0.0035], ["In", 0.9525, 0.7492, 0.0096], ["In", 0.2874, 0.4734, 0.0045], ["In", 0.4889, 0.2432, 0.9922], ["In", 0.7416, 0.0217, 0.9858], ["In", 0.5098, 0.7408, 0.0063], ["In", 0.7023, 0.4885, 0.9938], ["Al", 0.0636, 0.8917, 0.6766], ["Al", 0.031, 0.2862, 0.6018], ["O", 0.3392, 0.7095, 0.8236], ["Al", 0.628, 0.7043, 0.6783], ["Al", 0.7125, 0.6048, 0.765], ["Al", 0.3032, 0.5357, 0.6942], ["Al", 0.3887, 0.4456, 0.9258], ["O", 0.8598, 0.8369, 0.7174], ["O", 0.3535, 0.926, 0.7348], ["Al", 0.6099, 0.9908, 0.6554], ["Al", 0.1117, 0.8188, 0.7759], ["O", 0.413, 0.3797, 0.4779], ["O", 0.8328, 0.7154, 0.5111], ["O", 0.5002, 0.8211, 0.5629], ["Al", 0.2347, 0.7545, 0.6464], ["Al", 0.1376, 0.3676, 0.7381], ["O", 0.2467, 0.467, 0.9415], ["O", 0.4935, 0.7453, 0.7069], ["O", 0.2586, 0.0693, 0.868], ["Al", 0.0247, 0.7132, 0.6059], ["O", 0.0384, 0.4243, 0.608], ["O", 0.6067, 0.1162, 0.6821], ["Al", 0.8666, 0.2121, 0.5357], ["O", 0.2234, 0.4699, 0.5588], ["Al", 0.7162, 0.8669, 0.7299], ["Al", 0.38, 0.7941, 0.9211], ["O", 0.0077, 0.8003, 0.8122], ["O", 0.9318, 0.9885, 0.8559], ["Al", 0.1608, 0.131, 0.9508], ["Al", 0.2905, 0.6172, 0.7857], ["O", 0.8925, 0.2779, 0.5835], ["O", 0.37, 0.9851, 0.5851], ["O", 0.8103, 0.4545, 0.6166], ["O", 0.2206, 0.8185, 0.5278], ["O", 0.5208, 0.7672, 0.9093], ["Al", 0.1144, 0.623, 0.7211], ["O", 0.7305, 0.2263, 0.7422], ["Al", 0.3636, 0.371, 0.6404], ["Al", 0.431, 0.3549, 0.5313], ["Al", 0.83, 0.8318, 0.9453], ["O", 0.7722, 0.3585, 0.9542], ["O", 0.1869, 0.895, 0.6488], ["Al", 0.7379, 0.1151, 0.7756], ["O", 0.9785, 0.008, 0.6853], ["O", 0.5695, 0.6786, 0.6281], ["Al", 0.9255, 0.9581, 0.734], ["Al", 0.6062, 0.8838, 0.8939], ["Al", 0.3265, 0.9588, 0.6385], ["O", 0.8635, 0.6926, 0.9508], ["Al", 0.886, 0.8345, 0.5328], ["Al", 0.5421, 0.5504, 0.5863], ["O", 0.1509, 0.138, 0.479], ["O", 0.5917, 0.6146, 0.9714], ["O", 0.0155, 0.5585, 0.8162], ["O", 0.2939, 0.0936, 0.6604], ["O", 0.4042, 0.6213, 0.5838], ["Al", 0.8407, 0.6276, 0.9035], ["O", 0.1026, 0.4074, 0.8765], ["Al", 0.8103, 0.2848, 0.8369], ["Al", 0.5149, 0.9569, 0.5694], ["Al", 0.2448, 0.3316, 0.5709], ["O", 0.2354, 0.3, 0.6288], ["O", 0.0716, 0.0663, 0.9154], ["O", 0.4626, 0.9808, 0.6681], ["O", 0.9726, 0.1222, 0.5233], ["O", 0.6111, 0.1013, 0.8022], ["O", 0.7763, 0.9056, 0.5481], ["O", 0.7026, 0.6107, 0.897], ["Al", 0.5783, 0.6331, 0.9178], ["O", 0.4516, 0.1567, 0.8624], ["O", 0.3048, 0.5105, 0.6411], ["O", 0.5635, 0.3708, 0.7335], ["O", 0.1272, 0.8558, 0.8781], ["O", 0.7749, 0.6741, 0.6608], ["O", 0.121, 0.2508, 0.5627], ["O", 0.7054, 0.8911, 0.9323], ["Al", 0.893, 0.7182, 0.6898], ["O", 0.392, 0.366, 0.8826], ["Al", 0.5685, 0.9594, 0.8041], ["O", 0.3938, 0.4087, 0.6951], ["Al", 0.1151, 0.1385, 0.5304], ["Al", 0.9591, 0.0805, 0.8159], ["O", 0.9746, 0.6257, 0.7163], ["O", 0.77, 0.4666, 0.7546], ["O", 0.5367, 0.2622, 0.5467], ["O", 0.5405, 0.0373, 0.5278], ["O", 0.6403, 0.2099, 0.8835], ["O", 0.8452, 0.2792, 0.8893], ["O", 0.6526, 0.8725, 0.6797], ["O", 0.835, 0.1569, 0.8123], ["O", 0.3074, 0.2634, 0.528], ["Al", 0.4012, 0.0152, 0.866], ["O", 0.9961, 0.008, 0.7742], ["O", 0.456, 0.5605, 0.9013], ["O", 0.3925, 0.359, 0.5861], ["O", 0.2482, 0.0969, 0.7827], ["O", 0.4313, 0.4053, 0.9747], ["O", 0.2628, 0.2634, 0.8441], ["O", 0.5781, 0.595, 0.7819], ["O", 0.9102, 0.5015, 0.8978], ["Al", 0.1865, 0.1931, 0.6585], ["Al", 0.9808, 0.8497, 0.8661], ["O", 0.0159, 0.3477, 0.9518], ["O", 0.8903, 0.3957, 0.8227], ["O", 0.2225, 0.6711, 0.6883], ["Al", 0.1856, 0.9746, 0.9002], ["O", 0.4035, 0.1933, 0.7255], ["O", 0.623, 0.9988, 0.6029], ["O", 0.5448, 0.4426, 0.6253], ["Al", 0.7781, 0.596, 0.6168], ["O", 0.9374, 0.8884, 0.9183], ["O", 0.052, 0.1772, 0.6377], ["O", 0.6907, 0.5929, 0.5733], ["O", 0.0028, 0.8104, 0.5677], ["O", 0.0775, 0.8539, 0.727], ["O", 0.0098, 0.3968, 0.7544], ["Al", 0.9926, 0.4597, 0.853], ["O", 0.3783, 0.8213, 0.9731], ["O", 0.3635, 0.9398, 0.4918], ["Al", 0.1429, 0.3722, 0.9235], ["Al", 0.2699, 0.1935, 0.745], ["Al", 0.9382, 0.6773, 0.8187], ["O", 0.8359, 0.2085, 0.6632], ["O", 0.1224, 0.1438, 0.9998], ["O", 0.2904, 0.6991, 0.8958], ["O", 0.0564, 0.1699, 0.8312], ["O", 0.3628, 0.8089, 0.6342], ["Al", 0.4776, 0.8841, 0.7161], ["Al", 0.7097, 0.2165, 0.6896], ["Al", 0.3362, 0.2307, 0.8917], ["O", 0.8596, 0.0319, 0.613], ["O", 0.9171, 0.6214, 0.5983], ["Al", 0.5389, 0.2992, 0.6008], ["Al", 0.1912, 0.1507, 0.8297], ["Al", 0.0938, 0.8826, 0.5363], ["O", 0.3314, 0.893, 0.8855], ["O", 0.7811, 0.9999, 0.7474], ["Al", 0.6835, 0.3553, 0.7619], ["O", 0.5844, 0.5654, 0.6974], ["O", 0.6939, 0.3515, 0.6736], ["Al", 0.9099, 0.4806, 0.7768], ["O", 0.4258, 0.9703, 0.8156], ["O", 0.8819, 0.5001, 0.5321], ["O", 0.1668, 0.6783, 0.7685], ["O", 0.8313, 0.1025, 0.9352], ["Al", 0.5746, 0.4304, 0.6808], ["Al", 0.7789, 0.3148, 0.6261], ["O", 0.6183, 0.1606, 0.4722], ["O", 0.1697, 0.678, 0.6065], ["Al", 0.7588, 0.0178, 0.5778], ["O", 0.4598, 0.2498, 0.6449], ["O", 0.2182, 0.8777, 0.8055], ["O", 0.2748, 0.333, 0.7655], ["O", 0.8486, 0.3028, 0.4932], ["O", 0.9877, 0.8989, 0.5006], ["O", 0.4243, 0.1929, 0.9357], ["O", 0.6765, 0.5883, 0.485], ["Al", 0.9267, 0.4772, 0.5842], ["Al", 0.9339, 0.0312, 0.908], ["Al", 0.5078, 0.6265, 0.738], ["O", 0.179, 0.4912, 0.7173], ["Al", 0.6149, 0.1598, 0.5254], ["O", 0.5829, 0.9106, 0.7539], ["Al", 0.5405, 0.1359, 0.9121], ["O", 0.9962, 0.776, 0.6537], ["Al", 0.4289, 0.3337, 0.7447], ["Al", 0.3615, 0.6085, 0.8628], ["O", 0.7486, 0.1315, 0.5424], ["Al", 0.2697, 0.5652, 0.5924], ["O", 0.5138, 0.9946, 0.9027], ["Al", 0.7656, 0.5937, 0.5274], ["O", 0.853, 0.8819, 0.9946], ["O", 0.6971, 0.7192, 0.7317], ["Al", 0.7421, 0.2208, 0.9243], ["O", 0.6318, 0.1553, 0.9581], ["Al", 0.4447, 0.1365, 0.6774], ["Al", 0.5634, 0.2239, 0.8311], ["O", 0.6785, 0.3119, 0.8142], ["Al", 0.9272, 0.1037, 0.6491], ["O", 0.6693, 0.2469, 0.606], ["O", 0.1647, 0.0081, 0.5481], ["Al", 0.3133, 0.9648, 0.7816], ["O", 0.3693, 0.5825, 0.7428], ["O", 0.6318, 0.8898, 0.8428], ["O", 0.1677, 0.2376, 0.7104], ["O", 0.2462, 0.0117, 0.9472], ["Al", 0.8934, 0.3781, 0.9248], ["Al", 0.4608, 0.7429, 0.6031], ["O", 0.3169, 0.5109, 0.8247], ["O", 0.9045, 0.719, 0.8687], ["Al", 0.3457, 0.367, 0.8269], ["O", 0.4613, 0.3101, 0.801], ["Al", 0.2511, 0.8024, 0.8529], ["Al", 0.298, 0.9437, 0.5397], ["O", 0.2162, 0.2463, 0.9259], ["O", 0.8357, 0.6248, 0.7902], ["O", 0.5173, 0.4803, 0.5382]]}, "definitions": "The barrier for holes is the channel's valence edge less the insulator's, and that for electrons is the insulator's conduction edge less the channel's. By our own rule, the glass's valence edge passes over one filled level for every 20 anions, which in oxides usually puts it 0.2 to 0.7 eV under the highest, and with nitrogen can put it further. Its conduction edge passes over up to as many empty levels that are spread over fewer than ten atoms.", "run_times": ["r²SCAN and HSE06 on the channel's crystal in our DFT code (8 atoms): 52 s on 16 vCPUs (AMD EPYC).", "melt, quench and vibrations of the glass with PET-MAD, 6 runs (125 atoms): 1,840 to 2,189 s each on 4 vCPUs (Intel Xeon).", "r²SCAN relaxation of the glass in our DFT code, 6 runs (125 atoms): 111 to 282 s each on 16 vCPUs (AMD EPYC, Intel Xeon).", "levels of the glass in our DFT code, once with HSE06 and twice with dielectric-dependent PBE0, 6 runs (125 atoms): 141 to 354 s each on 16 vCPUs (AMD EPYC, Intel Xeon).", "melt and quench of the insulator on the channel with PET-MAD, 10 runs (285 atoms): 770 to 1,747 s each on 16 vCPUs (AMD EPYC, Intel Xeon).", "r²SCAN relaxation of the stack in our DFT code, 10 runs (285 atoms): 229 to 521 s each on 16 vCPUs (AMD EPYC, Intel Xeon)."]}